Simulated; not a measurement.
{"series": "Ions by the loss of X from CHX2, in the gas", "what_changes": "the ligand X", "about": "These values are gathered from the members' own records, and the series may have further members that aren't given here. A pair of members is compared in the methods that have both. The methods disagree on it if two put it in opposite orders, each by more than any stated margin, and it's otherwise too close to tell if one is within that margin. Signs are counted likewise. A percentage is null where the mean size is within the margin. Agreement between methods doesn't show that they're right.", "quantities": [{"quantity": "the threshold at 0 K of dissociative attachment, with the electron on what is lost, in eV", "methods_and_checks": ["A threshold is the least energy that an electron has to bring for the parts at rest, with no barrier or resonance calculated, and a negative one means that the step gives out energy. Single points in PySCF, in a triple-zeta basis with diffuse functions (quadruple zeta for CCSD(T)), on ωB97X-D3(BJ) structures, with a shared spin–orbit shift and, unless the value is vertical, zero-point energy. A member may never have been made. Each ion has the lowest form that any start reached. Other isomers weren't searched for, and may lie lower. Thresholds of attachment aren't checked against measurements."], "members": [{"member": "e⁻ + CHF2 → CHF + F⁻ (X = F)", "ωB97M-V": 1.45, "PBE0-D3(BJ)": 1.88, "r²SCAN-D4": 1.83, "B2GP-PLYP-D3(BJ)": 1.55, "CCSD(T)": 1.41}, {"member": "e⁻ + CHBr2 → CHBr + Br⁻ (X = Br)", "note": "The methods disagree on the spin of CHBr: the triplet is lower in PBE0-D3(BJ), by up to 0.05 eV. The relaxed CHBr is taken as the singlet in every method. In the reference determinant of CCSD(T), CHBr is a mixture of spins (⟨S²⟩ is 0.43, against 0.00 for a pure singlet), which makes CCSD(T) less sure.", "ωB97M-V": -0.33, "PBE0-D3(BJ)": 0.02, "r²SCAN-D4": -0.17, "B2GP-PLYP-D3(BJ)": -0.19, "CCSD(T)": -0.32}, {"member": "e⁻ + CHI2 → CHI + I⁻ (X = I)", "note": "The methods disagree on the spin of CHI: the triplet is lower in PBE0-D3(BJ) and r²SCAN-D4, by up to 0.25 eV. The relaxed CHI is taken as the singlet in every method. In the reference determinant of CCSD(T), CHI is a mixture of spins (⟨S²⟩ is 0.48, against 0.00 for a pure singlet), which makes CCSD(T) less sure.", "ωB97M-V": -0.52, "PBE0-D3(BJ)": -0.22, "r²SCAN-D4": -0.26, "B2GP-PLYP-D3(BJ)": -0.36, "CCSD(T)": -0.51}], "agreement": {"margin": 0.05, "all methods": {"on_each_member's_sign": {"agree": 2, "disagree": 0, "too_close_to_tell": 1}, "on_each_pair's_order": {"agree": 3, "disagree": 0}}, "PBE0-D3(BJ) against ωB97M-V": {"on_each_member's_sign": {"agree": 2, "disagree": 0, "too_close_to_tell": 1}, "on_each_pair's_order": {"agree": 3, "disagree": 0}, "mean_difference": 0.36, "mean_absolute_difference_as_percent_of_the_mean_size": 47.0, "mean_absolute_difference_in_changes_between_members_as_percent_of_their_mean_size": 6.6}, "r²SCAN-D4 against ωB97M-V": {"on_each_member's_sign": {"agree": 3, "disagree": 0}, "on_each_pair's_order": {"agree": 3, "disagree": 0}, "mean_difference": 0.267, "mean_absolute_difference_as_percent_of_the_mean_size": 34.8, "mean_absolute_difference_in_changes_between_members_as_percent_of_their_mean_size": 11.2}, "B2GP-PLYP-D3(BJ) against ωB97M-V": {"on_each_member's_sign": {"agree": 3, "disagree": 0}, "on_each_pair's_order": {"agree": 3, "disagree": 0}, "mean_difference": 0.133, "mean_absolute_difference_as_percent_of_the_mean_size": 17.4, "mean_absolute_difference_in_changes_between_members_as_percent_of_their_mean_size": 3.0}, "CCSD(T) against ωB97M-V": {"on_each_member's_sign": {"agree": 3, "disagree": 0}, "on_each_pair's_order": {"agree": 3, "disagree": 0}, "mean_difference": -0.00667, "mean_absolute_difference_as_percent_of_the_mean_size": 2.6, "mean_absolute_difference_in_changes_between_members_as_percent_of_their_mean_size": 2.5}}}, {"quantity": "the threshold at 0 K of dissociative ionisation, in eV", "methods_and_checks": ["A threshold is the least energy that an electron has to bring for the parts at rest, with no barrier or resonance calculated, and a negative one means that the step gives out energy. Single points in PySCF, in a triple-zeta basis with diffuse functions (quadruple zeta for CCSD(T)), on ωB97X-D3(BJ) structures, with a shared spin–orbit shift and, unless the value is vertical, zero-point energy. A member may never have been made. Each ion has the lowest form that any start reached. Other isomers weren't searched for, and may lie lower. The check that follows covers only the members that are marked as within it. On 16 measured thresholds of dissociative ionisation (of halomethanes, three hydrides and three carbonyls), ωB97M-V is off by a mean of 0.25 eV (2.1%), which passes the limit of 3% that was set beforehand, as do its trends."], "members": [{"member": "e⁻ + CHBr2 → CHBr⁺ + Br + 2 e⁻ (X = Br)", "ωB97M-V": 11.9, "PBE0-D3(BJ)": 12.11, "r²SCAN-D4": 12.09, "B2GP-PLYP-D3(BJ)": 11.88, "CCSD(T)": 11.88}, {"member": "e⁻ + CHI2 → CHI⁺ + I + 2 e⁻ (X = I)", "ωB97M-V": 11.04, "PBE0-D3(BJ)": 11.22, "r²SCAN-D4": 11.14, "B2GP-PLYP-D3(BJ)": 11.01, "CCSD(T)": 10.94}], "agreement": {"margin": 0.05, "all methods": {"on_each_member's_sign": {"agree": 2, "disagree": 0}, "on_each_pair's_order": {"agree": 1, "disagree": 0}}, "PBE0-D3(BJ) against ωB97M-V": {"on_each_member's_sign": {"agree": 2, "disagree": 0}, "on_each_pair's_order": {"agree": 1, "disagree": 0}, "mean_difference": 0.195, "mean_absolute_difference_as_percent_of_the_mean_size": 1.7, "mean_absolute_difference_in_changes_between_members_as_percent_of_their_mean_size": 3.5}, "r²SCAN-D4 against ωB97M-V": {"on_each_member's_sign": {"agree": 2, "disagree": 0}, "on_each_pair's_order": {"agree": 1, "disagree": 0}, "mean_difference": 0.145, "mean_absolute_difference_as_percent_of_the_mean_size": 1.3, "mean_absolute_difference_in_changes_between_members_as_percent_of_their_mean_size": 10.5}, "B2GP-PLYP-D3(BJ) against ωB97M-V": {"on_each_member's_sign": {"agree": 2, "disagree": 0}, "on_each_pair's_order": {"agree": 1, "disagree": 0}, "mean_difference": -0.025, "mean_absolute_difference_as_percent_of_the_mean_size": 0.2, "mean_absolute_difference_in_changes_between_members_as_percent_of_their_mean_size": 1.2}, "CCSD(T) against ωB97M-V": {"on_each_member's_sign": {"agree": 2, "disagree": 0}, "on_each_pair's_order": {"agree": 1, "disagree": 0}, "mean_difference": -0.06, "mean_absolute_difference_as_percent_of_the_mean_size": 0.5, "mean_absolute_difference_in_changes_between_members_as_percent_of_their_mean_size": 9.3}}}, {"quantity": "the threshold at 0 K of dissociative attachment, with the electron on what remains, in eV", "methods_and_checks": ["A threshold is the least energy that an electron has to bring for the parts at rest, with no barrier or resonance calculated, and a negative one means that the step gives out energy. Single points in PySCF, in a triple-zeta basis with diffuse functions (quadruple zeta for CCSD(T)), on ωB97X-D3(BJ) structures, with a shared spin–orbit shift and, unless the value is vertical, zero-point energy. A member may never have been made. Each ion has the lowest form that any start reached. Other isomers weren't searched for, and may lie lower. Thresholds of attachment aren't checked against measurements."], "members": [{"member": "e⁻ + CHBr2 → CHBr⁻ + Br (X = Br)", "ωB97M-V": 1.48, "PBE0-D3(BJ)": 1.69, "r²SCAN-D4": 1.63, "B2GP-PLYP-D3(BJ)": 1.56, "CCSD(T)": 1.47}, {"member": "e⁻ + CHI2 → CHI⁻ + I (X = I)", "ωB97M-V": 0.71, "PBE0-D3(BJ)": 0.91, "r²SCAN-D4": 0.81, "B2GP-PLYP-D3(BJ)": 0.84, "CCSD(T)": 0.72}], "agreement": {"margin": 0.05, "all methods": {"on_each_member's_sign": {"agree": 2, "disagree": 0}, "on_each_pair's_order": {"agree": 1, "disagree": 0}}, "PBE0-D3(BJ) against ωB97M-V": {"on_each_member's_sign": {"agree": 2, "disagree": 0}, "on_each_pair's_order": {"agree": 1, "disagree": 0}, "mean_difference": 0.205, "mean_absolute_difference_as_percent_of_the_mean_size": 18.7, "mean_absolute_difference_in_changes_between_members_as_percent_of_their_mean_size": 1.3}, "r²SCAN-D4 against ωB97M-V": {"on_each_member's_sign": {"agree": 2, "disagree": 0}, "on_each_pair's_order": {"agree": 1, "disagree": 0}, "mean_difference": 0.125, "mean_absolute_difference_as_percent_of_the_mean_size": 11.4, "mean_absolute_difference_in_changes_between_members_as_percent_of_their_mean_size": 6.5}, "B2GP-PLYP-D3(BJ) against ωB97M-V": {"on_each_member's_sign": {"agree": 2, "disagree": 0}, "on_each_pair's_order": {"agree": 1, "disagree": 0}, "mean_difference": 0.105, "mean_absolute_difference_as_percent_of_the_mean_size": 9.6, "mean_absolute_difference_in_changes_between_members_as_percent_of_their_mean_size": 6.5}, "CCSD(T) against ωB97M-V": {"on_each_member's_sign": {"agree": 2, "disagree": 0}, "on_each_pair's_order": {"agree": 1, "disagree": 0}, "mean_difference": 0.0, "mean_absolute_difference_as_percent_of_the_mean_size": 0.9, "mean_absolute_difference_in_changes_between_members_as_percent_of_their_mean_size": 2.6}}}]}